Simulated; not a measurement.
{"formula": "Ta4MnCo", "space_group": "I422", "property": "magnetic ordering temperature, exchange couplings and magnons", "method": {"name": "r²SCAN linear response, with a classical Monte Carlo", "program": "The DFT code and UppASD 6.0.2"}, "notes": ["The spins are turned slightly, with all the electrons free to relax, and the energy is mapped on E = −Σ J e·e over pairs of unit vectors, so a positive J favours parallel spins.", "The Curie–Weiss temperature is much rougher than an ordering temperature, and can have the wrong sign where couplings compete.", "A coupling's neighbours are the number of such pairs that an atom of its first site has, on average.", "The values leave out spin–orbit coupling.", "The remaining notes are on the crystal's structure and ground state.", "r²SCAN puts the magnetic metals Cr, Fe and Co too low in energy beside many of their compounds, so one that has been made can seem unstable, most of all where that element is among its competing phases.", "r²SCAN can give a metal moments that are too large, or that the real one lacks, and can choose the wrong order."], "caution": "Some of these results are doubtful; see the notes after them.", "values": {"curie_temperature_K": 286, "mean_field_temperature_K": 477, "curie_weiss_temperature_K": 459, "model_keeps_the_order": true, "magnon_bandwidth_meV": 411, "mean_spins_with_what_they_induce_μB": {"Mn": 1.58, "Co": 0.35}, "chief_couplings": [{"pair": "Mn–Co", "distance_Å": 2.48, "neighbours": 2, "J_meV": 26.2}, {"pair": "Mn–Co", "distance_Å": 4.37, "neighbours": 4, "J_meV": -2.3}, {"pair": "Mn–Co", "distance_Å": 7.45, "neighbours": 2, "J_meV": 1.7}, {"pair": "Mn–Mn", "distance_Å": 4.97, "neighbours": 2, "J_meV": 27.8}, {"pair": "Mn–Mn", "distance_Å": 5.03, "neighbours": 8, "J_meV": 6.4}, {"pair": "Co–Co", "distance_Å": 4.97, "neighbours": 2, "J_meV": 3.3}, {"pair": "Co–Co", "distance_Å": 5.03, "neighbours": 8, "J_meV": -0.8}]}, "structure": {"cell": {"a": 6.18, "c": 4.965}, "sites": [["Ta", "8j", 0.3392, 0.8392, 0.25], ["Mn", "2a", 0, 0, 0], ["Co", "2b", 0, 0, 0.5]], "relaxed_in": "r²SCAN", "starting_structure": "a calculated one from the Alexandria database"}, "ground_state": {"method": "r²SCAN", "program": "dft", "energy_above_hull_meV_per_atom": 81, "magnetic_order": "ferromagnetic"}, "notes_on_the_results": {"notes": ["In this calculation it is a metal. The moment on Ta (0.16 μB) counts as induced, and not as a spin. Induced moments are by Hirshfeld's partitioning.", "All of one atom's couplings add up to: Mn +153, Co +52.8 meV. The model fades them out between 12 and 24 Å, and each sum is of the faded ones, though the chief couplings are given whole.", "In the model this order is stable against every small turn, so no spiral, canting or other order lies lower.", "Pairs with the small moments of Co carry 57% of the couplings. Such moments change their size as they turn, which the model leaves out, so the temperatures are rough.", "The magnons are from linear spin-wave theory without anisotropy, and the stiffness D of ħω = Dq² is 306 meV Å², the geometric mean of three principal values that run from 150 to 1300. That is an exchange stiffness A of 2.5 pJ/m. But the long waves depend too much on distant couplings for that to be given as a value. The higher magnons would be broadened by the electrons' spin flips.", "The response is on a k-mesh of 1,000 points, with a smearing of 0.1 eV.", "A metal's distant couplings converge slowly. In our test on 142 metals of up to 16 atoms, by the force theorem, a k-mesh 1.5 times as fine, with the couplings faded out by 36 Å, changed the mean-field temperature by a median 1%. It changed those stiffnesses and magnon speeds that we would give as values by a median 3%, and one in ten by over 14%, and it reversed the order's stability against small turns in 9 of the metals."]}, "run_times": {"this_property": ["r²SCAN single point (6 atoms, 192 k-points, spin-polarised, light settings): 9 s on 4 vCPUs (Intel Xeon).", "r²SCAN single point with exchange couplings (6 atoms, 10×10×10 k-mesh, spin-polarised): 6.6 min on 8 vCPUs (Intel Xeon).", "UppASD, classical Heisenberg Monte Carlo temperature scan with the model's ground state and spin waves (2 spins and 1,218 couplings per cell, supercells of some thousands of spins): 4.0 min on 4 vCPUs (AMD EPYC).", "Together these used 70 vCPU-minutes."]}}